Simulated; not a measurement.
{"formula": "Mg3ZnGa", "space_group": "P1", "property": "Bader charges", "method": {"name": "r²SCAN, with Bader's analysis of the density", "program": "our DFT code", "known_error": "In our tests on over 100 crystals, our DFT code's and VASP's mean charges of an element differed by 0.01 e in the median, and by about 0.3 e at most, in perchlorates, where our DFT code's match a calculation with all the electrons."}, "notes": ["Sites are numbered by element in the order of the structure's list, and are given only where an element's atoms differ by 0.05 e or more.", "A Bader charge is not an oxidation state: in a salt it's usually smaller, and in an alloy it also counts how the atoms share the space.", "Our own script averages the atoms' charges, and gives any maximum of the density on a bond between two like atoms of a non-metal or metalloid to those atoms.", "Electrons between the atoms, as in an electride, count as an atom's unless the density has a maximum there."], "structure": {"cell": {"a": 4.904, "b": 5.996, "c": 7.069, "alpha": 89.56, "beta": 110.65, "gamma": 96.13}, "sites": [["Mg", "1a", 0, 0, 0], ["Mg", "1a", 0.1293, 0.5237, 0.0571], ["Mg", "1a", 0.3684, 0.8362, 0.4251], ["Mg", "1a", 0.5057, 0.5784, 0.8059], ["Mg", "1a", 0.6311, 0.2276, 0.179], ["Mg", "1a", 0.8571, 0.2798, 0.63], ["Zn", "1a", 0.3986, 0.0868, 0.7756], ["Zn", "1a", 0.7429, 0.7177, 0.2321], ["Ga", "1a", 0.2454, 0.2963, 0.4122], ["Ga", "1a", 0.9611, 0.7679, 0.6399]], "relaxed_in": "r²SCAN", "starting_structure": "a calculated one from the Alexandria database"}, "values": {"mean_charges_e": {"Mg": 1.38, "Zn": -1.94, "Ga": -2.2}, "charges_of_unlike_sites_e": {"Mg1": 1.34, "Mg2": 1.27, "Mg3": 1.44, "Mg4": 1.43, "Mg5": 1.38, "Mg6": 1.43, "Zn1": -1.77, "Zn2": -2.12, "Ga1": -2.35, "Ga2": -2.06}, "mean_basin_volumes_Å3": {"Mg": 8.2, "Zn": 34.4, "Ga": 37.8}}, "ground_state": {"method": "r²SCAN", "program": "our DFT code", "energy_above_hull_meV_per_atom": 101, "magnetic_order": "none"}, "run_times": {"this_property": ["Our DFT code, r²SCAN single point with Bader charges (10 atoms, 480 k-points): 65 s on 16 vCPUs (Intel Xeon)."]}}